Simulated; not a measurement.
{"formula": "Sr2Sb2O2S3", "space_group": "C2/m", "property": "Seebeck coefficient against doping and temperature", "of": {"carriers": "electrons"}, "method": {"name": "Boltzmann equation at a constant relaxation time, on HSE06's bands with spin–orbit coupling, as our own script fitted them to its levels and r²SCAN's", "program": "The DFT code and BoltzTraP2 26.3.1", "known_error": "In our only tests with gaps over 1 eV in r²SCAN, on three oxides and TiCoSb, whose gaps reach 2.2 eV, it fell short of all 14 measured coefficients, typically by a third."}, "notes": ["BoltzTraP2 interpolated the bands from 496 k-points that symmetry leaves distinct, and misses further points near the edges by about 1 meV.", "Each mass is that of one parabolic band with as many electrons and the same conductivity or Seebeck coefficient.", "While one sign of carrier conducts, the coefficient depends on how the relaxation time changes with energy, and not on its length. The second set of values has scattering in proportion to the density of states, which in doped crystals missed measurements by more, nearly always falling short, and sometimes had the wrong sign.", "The highest power factor is sought among the dopings of 10¹⁷ to 10²¹ per cm³ that give the coefficient the carriers' own sign, and leave the Fermi level within 0.5 eV of the gap.", "Doping only moves the Fermi level in the static crystal's bands, which is crude at 10²¹ per cm³. Phonon drag and polarons are left out, and whether the crystal can be so doped or so heated isn't calculated.", "The remaining notes are on the crystal's structure and ground state.", "The gap in r²SCAN is typically 20 to 30% too narrow, by our tests."], "caution": "Some of these results are doubtful; see the notes after them.", "structure": {"cell": {"a": 13.006, "b": 3.904, "c": 9.479, "beta": 124.6}, "sites": [["Sr", "4i", 0.0933, 0, 0.3881], ["Sb", "4i", 0.3079, 0, 0.8576], ["O", "4i", 0.3151, 0, 0.6581], ["S", "2a", 0, 0, 0], ["S", "4i", 0.3661, 0, 0.2988]], "relaxed_in": "r²SCAN", "starting_structure": "a calculated one, made by putting other elements into a structure from the Materials Project or the Crystallography Open Database and relaxing it with the learned potential PET-OMat"}, "values": {"net_doping_per_cm3": [1e+18, 1e+19, 1e+20, 1e+21], "seebeck_coefficient_microvolt_per_K": {"300 K": [-468, -278, -133, -32], "600 K": [-590, -394, -210, -64], "900 K": [-649, -451, -259, -93]}, "seebeck_coefficient_with_scattering_by_density_of_states_microvolt_per_K": {"300 K": [-382, -193, -57, -12], "600 K": [-497, -302, -132, -28], "900 K": [-566, -369, -185, -45]}, "seebeck_coefficient_by_axis_microvolt_per_K": {"best conducting": {"300 K": [-474, -284, -139, -28], "600 K": [-597, -400, -215, -55], "900 K": [-650, -452, -258, -80]}, "second": {"300 K": [-453, -262, -113, -57], "600 K": [-565, -369, -188, -110], "900 K": [-646, -449, -263, -147]}, "third": {"300 K": [-423, -230, -74, -65], "600 K": [-536, -341, -169, -114], "900 K": [-637, -441, -262, -154]}}, "conductivity_over_relaxation_time_1e18_per_ohm_m_s": {"300 K": [0.069, 0.68, 6.3, 45], "600 K": [0.061, 0.6, 5.8, 43], "900 K": [0.053, 0.53, 5.2, 40]}, "conductivity_over_relaxation_time_by_axis_1e18_per_ohm_m_s": {"best conducting": {"300 K": [0.16, 1.6, 15, 120], "600 K": [0.15, 1.5, 14, 110], "900 K": [0.13, 1.3, 13, 97]}, "second": {"300 K": [0.044, 0.43, 3.5, 16], "600 K": [0.032, 0.32, 2.8, 19], "900 K": [0.026, 0.26, 2.4, 21]}, "third": {"300 K": [0.0069, 0.065, 0.39, 1.7], "600 K": [0.0039, 0.037, 0.29, 1.9], "900 K": [0.0029, 0.028, 0.26, 2.2]}}, "undoped_seebeck_coefficient_microvolt_per_K": {"900 K": -40}, "undoped_seebeck_coefficient_with_scattering_by_density_of_states_microvolt_per_K": {"900 K": 138}, "undoped_seebeck_coefficient_by_axis_microvolt_per_K": {"best conducting": {"900 K": -499}, "second": {"900 K": 606}, "third": {"900 K": 561}}, "undoped_conductivity_over_relaxation_time_1e18_per_ohm_m_s": {"900 K": 0.00042}, "undoped_conductivity_over_relaxation_time_by_axis_1e18_per_ohm_m_s": {"best conducting": {"900 K": 0.00073}, "second": {"900 K": 0.00047}, "third": {"900 K": 4.8e-05}}, "undoped_carriers_of_each_sign_per_cm3": {"900 K": 4000000000000000.0}, "fermi_level_above_the_conduction_band_bottom_eV": {"300 K": [-0.07, 0.0, 0.09, 0.29], "600 K": [-0.21, -0.09, 0.05, 0.28], "900 K": [-0.38, -0.2, -0.01, 0.27]}, "conductivity_mass_in_electron_masses": {"300 K": [0.41, 0.41, 0.44, 0.62], "600 K": [0.46, 0.47, 0.49, 0.65], "900 K": [0.53, 0.53, 0.55, 0.7]}, "seebeck_mass_in_electron_masses": {"300 K": [0.82, 0.85, 1.1, 1.1], "600 K": [1.1, 1.1, 1.1, 1.1], "900 K": [1.1, 1.1, 1.1, 1.1]}, "highest_power_factor_over_relaxation_time_1e10_W_per_m_K2_s": {"300 K": 12, "600 K": 29, "900 K": 44}, "doping_at_that_power_factor_per_cm3": {"300 K": 2e+20, "600 K": 2e+20, "900 K": 4e+20}, "seebeck_coefficient_at_that_power_factor_microvolt_per_K": {"300 K": -108, "600 K": -148, "900 K": -161}, "gap_of_these_bands_eV": 1.59}, "ground_state": {"method": "r²SCAN", "program": "dft", "energy_above_hull_meV_per_atom": 5, "magnetic_order": "none"}, "notes_on_the_results": {"notes": ["The bands are r²SCAN's, corrected by a fit to HSE06's own levels at 55 k-points. Near the edges the fit misses a point that is left out of it by about 1 meV, on average.", "The bands have a gap of 1.59 eV, against a gap of 1.29 eV in r²SCAN with spin–orbit coupling.", "Within 0.3 eV of their bottom, the conduction bands have minima at Γ (one valley) and at a point near k = (1, 0.33, 0) (2 valleys, 0.25 eV higher). Here k is in the reciprocal axes of the conventional cell. Valleys with a barrier of under 15 meV between them count as one.", "The undoped values hang on the gap, and the coefficient above all on the assumption that electrons and holes have the same relaxation time. At 900 K the two sets disagree even in its sign, so the bands alone don't settle it. At 900 K they hold only for a perfect crystal, since a real one's defects can outnumber so few carriers. At 300 and 600 K the gap is too wide for the sums to give them.", "The values without an axis are for grains of all orientations side by side. In so low a symmetry the axes are the conductivity's principal ones, which are found anew at each doping and temperature. It can conduct under 5% as well along the third as it does at best, so the coefficient there is of little use."]}, "run_times": {"this_property": ["r²SCAN+SOC single point with band energies, 7 runs (9 atoms, 48 k-points): from 11 s (bands at 12 k-points) to 39 s (bands at 132 k-points) on 16 vCPUs (AMD EPYC), summing to 2.6 min.", "Gaussian-process model of a hybrid's correction to the bands, 3 runs: 1 to 2 s each on 4 vCPUs (AMD EPYC), summing to 4 s.", "HSE06+SOC single point with band energies, 2 runs (9 atoms, 24 k-points, light settings): 83 s (bands at 19 k-points) and 91 s (bands at 24 k-points) on 16 vCPUs (AMD EPYC).", "BoltzTraP2, band interpolation and Boltzmann transport (9 atoms, 5 bands, 496 irreducible k-points): 6 s on 4 vCPUs (AMD EPYC).", "BoltzTraP2, band interpolation and search for valleys (9 atoms, 5 bands, 496 irreducible k-points): 4 s on 4 vCPUs (AMD EPYC).", "Together these used 88 vCPU-minutes."]}}